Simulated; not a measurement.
{"formula": "Pd4Au3Sb2", "space_group": "C2/m", "property": "plasma frequency and Fermi velocity", "method": {"name": "r²SCAN", "program": "The DFT code and BoltzTraP2 26.3.1", "known_error": "In our tests on 28 metals, its plasma frequencies missed the measured ones by 13% in the median and were mostly too high, most of all in the magnets Fe and FeSn, at 1.7 and 2.6 times the measured."}, "notes": ["BoltzTraP2 interpolated the bands from 2683 irreducible k-points. The sums over the Fermi surface are at 300 K, without spin–orbit coupling. The plasma frequency is Drude's, unscreened. All electrons are taken to have one mean free path λ, which isn't calculated. Correlations that make electrons heavier are left out."], "structure": {"cell": {"a": 7.863, "b": 4.557, "c": 8.741, "beta": 90.25}, "sites": [["Pd", "4i", 0, 0, 0.6734], ["Pd", "4i", 0.3337, 0, 0.8736], ["Au", "2a", 0, 0, 0], ["Au", "4i", 0.3331, 0, 0.5395], ["Sb", "4i", 0.333, 0, 0.209]], "relaxed_in": "r²SCAN", "starting_structure": "a calculated one from the Alexandria database"}, "values": {"plasma_frequency_eV": 5.68, "rms_fermi_velocity_1e5_m_per_s": 8.55, "resistivity_times_mean_free_path_1e-16_ohm_m2": 13.3, "lowest_plasma_frequency_eV": 3.79, "highest_plasma_frequency_eV": 6.43, "resistivity_times_mean_free_path_along_best_axis_1e-16_ohm_m2": 10.5, "resistivity_times_mean_free_path_along_worst_axis_1e-16_ohm_m2": 27.5}, "ground_state": {"method": "r²SCAN", "program": "dft", "energy_above_hull_meV_per_atom": 81, "magnetic_order": "none"}, "notes_on_the_results": {"notes": ["The plasma frequency is 6.43 eV along a, 6.42 along b and 3.79 along c, with a root mean square of 5.68. On their own k-mesh, these sums have 0.29 states per eV and atom at the Fermi level.", "The resistivity times λ is 10.5 × 10⁻¹⁶ Ω m² along a, 10.6 along b and 27.5 along c, with a harmonic mean of 13.3.", "The remaining notes are on the crystal's structure and ground state.", "The crystal's structure is within 0.1 Å of space group P-3m1."]}, "run_times": {"this_property": ["r²SCAN single point with band energies, 9 runs (9 atoms, 300 k-points): from 10 s (bands at 141 k-points) to 24 s (bands at 320 k-points) on 16 vCPUs (AMD EPYC), summing to 2.6 min.", "BoltzTraP2, band interpolation and Boltzmann transport, 4 runs (9 atoms): from 10 s (5 bands, 141 irreducible k-points) to 60 s (6 bands, 2,683 irreducible k-points) on 4 vCPUs (AMD EPYC), summing to 98 s.", "Together these used 48 vCPU-minutes."]}}